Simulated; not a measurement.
{"property": "core-level binding energies and their shifts (XPS)", "surface": "bare TiN(100)", "species": "EtSH (ethanethiol), adsorbed whole. Its S is bonded to 1 Ti of the surface.", "structure_from": "r²SCAN+rVV10 in our DFT code relaxed it, after a search with a learned potential. It's the lowest structure found in which the adsorbate stays whole, and its reactions, which may lead lower, weren't searched for. In that functional it lies at -0.85 eV from the clean slab and the free adsorbate.", "series": ["Core levels after adsorption of H2S and the thiols, RSH, on bare TiN(100), changing the group R", "Core levels after adsorption of ethyl compounds, EtX, on bare TiN(100), changing the head group X", "Core levels after adsorption of EtSH on the bare (100) faces of cubic nitrides and carbides, changing the compound", "Core levels after adsorption of EtSH on the metals, nitrides and oxides that meet in selective deposition, changing the surface"], "slab": "The slab was cut from the bulk crystal, with 4 atomic layers. The lowest 2 are held at the bulk's places. Here its cell has 52 Ti, 52 N, 2 C, S and 6 H in all, on 1.16 nm², which makes 0.86 of the added species per nm².", "definition": "A binding energy is the energy that takes one electron out of that atom's core shell, with the other electrons relaxed and the nuclei held, as in the main line of an X-ray photoelectron spectrum (XPS). It counts from the Fermi level. For a shift from a gas, the clean face's work function is added. A shift is this line less the other, so that a positive one is a higher binding energy. Its initial-state part is the change in the depth of the shell's Kohn–Sham level without a hole, and its final-state part is the rest, which is negative where the hole is better screened. Satellites, multiplets and vibrations are left out.", "method": "Plane-wave PAW DFT in VASP 6.6.1, in r²SCAN, RPBE and PBEsol, all on that one structure, with a cutoff of 450 eV, real-space projectors, Gaussian smearing of 0.15 eV, a Γ-centred 3×3 mesh, and the Coulomb kernel cut off across the vacuum. The PAW files are Ti_sv, N_GW, C, S_GW and H. Each energy is the difference of two self-consistent total energies, with and without the hole (ΔSCF). The hole is spherical and has no spin, and the rest of the core is frozen. The runs have no spin. The electron goes to the Fermi level. Our own classical correction, for a charge and its mirror image with the calculated dipole, takes out the repulsion of the hole's periodic images. Charges are Bader's, from critic2, and count the hole's own. They're only a rough guide to a shift, since a hole makes its atom's basin swell, and the border between two atoms of one element moves easily. So a species' gain of Bader electrons overstates what the hole draws from the slab, most of all where its atom is bonded to the surface. A bond here is a distance within about 0.4 Å of the sum of two covalent radii.", "scale": "The calculation gives only differences, so each functional is made to match one measured line of each element, which no shift depends on: S 2p3/2 at 170.2 eV in H2S gas (as given by Jolly, 1980); C 1s at 290.84 eV in CH4 gas (as given by Wang and Chong, 2025); Ti 2p3/2 at 453.8 eV from the Fermi level in titanium (as given by the X-Ray Data Booklet); N 1s at 405.52 eV in NH3 gas (as given by Jana and Herbert, 2023).", "known_errors": "Our lab check was on faces of metals, clean and with atoms or small molecules. r²SCAN missed 19 measured shifts of the substrate's own top atoms by 0.07 eV on average, or 20% of their mean size (RPBE by 0.06 eV and PBEsol by 0.06 eV), and by 0.1 at most, and had the right sign in 15 of the 15 of 0.2 eV or more. It missed 34 binding energies by 0.20 eV on average, or 0.05% (RPBE by 0.26 eV and PBEsol by 0.27 eV), and by 0.7 at most. In a change of those from one species or surface to another it missed by 0.29 eV, or 23% of the changes' mean size. That met our own marks. It had no case like this one, with such a species on this sort of substrate, so these values' errors may be larger. The scale of Ti is set in a metallic crystal, and carries over to other materials less well. On such scales r²SCAN's binding energies of gases were off from measurements by -0.1 to +0.1 eV for Sn, -1.2 to -0.3 eV for Ti, -1.1 to -0.3 eV for Cr, +0.3 to +0.4 eV for Fe and +0.2 to +0.9 eV for Co (at most 0.3%), and no other element was tested. A distance between such a line and another element's has that error too, and shifts between like compounds should be surer. On the molecules by which we chose the PAW files, r²SCAN's shifts differed on average from those of all-electron PySCF, whose whole core relaxes, by 0.29 eV for S (6%; 6 molecules; 0.05 eV in the final-state part alone), 0.05 eV for C (1%; 10 molecules; 0.03 eV in the final-state part alone), 0.09 eV for Ti (3%; 3 molecules; 0.10 eV in the final-state part alone) and 0.04 eV for N (1%; 8 molecules; 0.02 eV in the final-state part alone). In tests on Al, Cu or Ru, a line moved by 0.02 eV on average and 0.07 at most with the holes twice as far apart, at the same coverage (6 holes, in PBEsol); by 0.01 eV on average and 0.02 at most with a finer k-mesh (6 holes, in PBEsol); by 0.04 eV on average and 0.14 at most with a cutoff of 600 eV and exact projectors (6 holes, in r²SCAN). At the top of a tall species the holes' distance moved one by 0.11 eV. No thicker slab of a metal was tested. No shift of a surface species from a free molecule was checked against measurements, and such a one also has the error of the face's vacuum level. The lines are for this coverage, and include the field of the species in the other cells. In three PBEsol tests outside metals, a quarter of the coverage moved a line by 0.14 to 0.37 eV, or 14 to 27% of the species' change to the vacuum level. A line also depends on its structure: bonds 0.02 Å shorter moved one molecule's Hf 4f by 0.22 eV.", "substrate": {"about": "Its own lines are of a hole in a supercell of 128 atoms of the bulk crystal, at the slab's calculated lattice. The scales' crystals have lattices of their own, so even a pure metal's line can differ a little from the one that sets its scale.", "binding_energy_eV": {"Ti 2p3/2": {"r²SCAN": 454.73, "RPBE": 454.75, "PBEsol": 454.76}, "N 1s": {"r²SCAN": 397.22, "RPBE": 397.22, "PBEsol": 397.43}}, "clean_face's_work_function_eV": {"r²SCAN": 2.71, "RPBE": 2.63, "PBEsol": 2.91}, "work_function_with_the_species_in_r²SCAN_eV": 2.29}, "lines": [{"line": "S 2p3/2", "atom": "S1", "which_is": "S in EtSH, bonded to H and C, and to Ti of the surface", "atoms_like_it_with_itself": 1, "bond_lengths_ang": {"H": [1.35], "C": [1.83], "surface Ti": [2.68]}, "height_over_the_clean_face's_outermost_heavy_atom_ang": 2.6, "binding_energy_eV": {"r²SCAN": 164.35, "RPBE": 164.24, "PBEsol": 164.27}, "shifts": [{"from": "free EtSH's S bonded to H and C", "eV": {"r²SCAN": -2.12, "RPBE": -2.29, "PBEsol": -2.04}, "initial-state_part_in_r²SCAN_eV": 0.95, "final-state_part_in_r²SCAN_eV": -3.07}], "in_r²SCAN": {"bader_charge_without_and_with_the_hole_e": [-0.06, -0.2], "species'_gain_of_bader_electrons_with_the_hole": 0.86, "correction_for_the_hole's_images_already_included_eV": 0.0}}, {"line": "C 1s", "atom": "C2", "which_is": "C in EtSH, bonded to 2 H, C and S", "atoms_like_it_with_itself": 1, "bond_lengths_ang": {"H": [1.09, 1.09], "C": [1.52], "S": [1.83]}, "height_over_the_clean_face's_outermost_heavy_atom_ang": 3.2, "doubt": "With a hole in every cell the work function is under 2 eV, so the species probably draws too many electrons. In one such test, putting the holes twice as far apart cut those by 30%, and the line by 0.11 eV.", "binding_energy_eV": {"r²SCAN": 286.56, "RPBE": 286.42, "PBEsol": 286.44}, "shifts": [{"from": "free EtSH's C bonded to 2 H, C and S", "eV": {"r²SCAN": -2.28, "RPBE": -2.42, "PBEsol": -2.24}, "initial-state_part_in_r²SCAN_eV": 0.46, "final-state_part_in_r²SCAN_eV": -2.74}], "in_r²SCAN": {"bader_charge_without_and_with_the_hole_e": [-0.09, -1.07], "species'_gain_of_bader_electrons_with_the_hole": 0.82, "correction_for_the_hole's_images_already_included_eV": -0.01}}, {"line": "C 1s", "atom": "C3", "which_is": "C in EtSH, bonded to 3 H and C", "atoms_like_it_with_itself": 1, "bond_lengths_ang": {"H": [1.09, 1.09, 1.1], "C": [1.52]}, "height_over_the_clean_face's_outermost_heavy_atom_ang": 3.3, "doubt": "With a hole in every cell the work function is under 2 eV, so the species probably draws too many electrons. In one such test, putting the holes twice as far apart cut those by 30%, and the line by 0.11 eV.", "binding_energy_eV": {"r²SCAN": 286.54, "RPBE": 286.37, "PBEsol": 286.32}, "shifts": [{"from": "free EtSH's C bonded to 3 H and C", "eV": {"r²SCAN": -1.66, "RPBE": -1.86, "PBEsol": -1.69}, "initial-state_part_in_r²SCAN_eV": 0.58, "final-state_part_in_r²SCAN_eV": -2.24}], "in_r²SCAN": {"bader_charge_without_and_with_the_hole_e": [0.03, -1.17], "species'_gain_of_bader_electrons_with_the_hole": 0.66, "correction_for_the_hole's_images_already_included_eV": -0.01}}, {"line": "Ti 2p3/2", "atom": "Ti4", "which_is": "surface Ti bonded to 5 N, and to S of the species", "atoms_like_it_with_itself": 1, "bond_lengths_ang": {"N": [2.07, 2.12, 2.13, 2.13, 2.13], "species S": [2.68]}, "height_over_the_clean_face's_outermost_heavy_atom_ang": -0.1, "binding_energy_eV": {"r²SCAN": 454.81, "RPBE": 454.81, "PBEsol": 454.81}, "shifts": [{"from": "the substrate's own line", "eV": {"r²SCAN": 0.08, "RPBE": 0.05, "PBEsol": 0.05}, "initial-state_part_in_r²SCAN_eV": 0.15, "final-state_part_in_r²SCAN_eV": -0.07}], "in_r²SCAN": {"bader_charge_without_and_with_the_hole_e": [1.82, 1.44], "correction_for_the_hole's_images_already_included_eV": 0.0}}], "agreement_of_the_functionals": {"shifts_whose_sign_they_agree_on": 3, "shifts_whose_sign_they_disagree_on": 0, "other_shifts_within_0.1_eV_of_zero_in_one_or_more": 1, "their_mean_span": "0.16 eV, or 11% of the shifts' mean size"}, "clean_face's_top_atoms'_binding_energies_in_r²SCAN_eV": ["Ti bonded to 5 N, 0.2 Å deep: 454.80", "Ti bonded to 6 N, 2.2 Å deep: 454.55"], "structure": {"about": "In Å, with z along the outward normal. The atoms with lines are numbered, and the rest of the species and the slab's nearest atoms follow.", "cell_ang": [[10.77, 0.0, 0.0], [0.0, 10.77, 0.0], [0.0, 0.0, 21.0]], "atoms": ["S1 0.00 0.00 0.00", "C2 0.04 1.72 0.64", "C3 1.48 2.20 0.69", "Ti4 -0.04 0.10 -2.68", "H 1.51 3.26 0.95", "H 2.06 1.64 1.42", "H 1.98 2.07 -0.28", "H -0.41 1.71 1.63", "H -0.56 2.33 -0.03", "H -1.32 -0.21 0.18", "N -0.04 0.10 -4.75", "N 2.05 0.52 -2.61", "N -2.12 -0.32 -2.61", "N -0.46 2.18 -2.61", "N 0.38 -1.98 -2.61", "Ti 1.62 2.59 -2.76", "Ti 2.01 0.51 -4.75", "Ti -2.09 -0.31 -4.75", "Ti -0.45 2.16 -4.75", "Ti 0.37 -1.95 -4.75", "Ti 2.45 -1.56 -2.76", "Ti -2.53 1.76 -2.76", "Ti -1.70 -2.39 -2.76", "N 3.69 3.00 -2.60", "Ti -0.87 4.25 -2.76", "Ti 4.11 0.93 -2.76", "N 1.20 4.66 -2.60"]}, "run_times": ["the ground state of a slab in VASP, in PBEsol and then RPBE and then r²SCAN (113 atoms): 2,270 s on 16 vCPUs (AMD EPYC).", "a core hole of a slab in VASP, in PBEsol and then RPBE and then r²SCAN, 4 runs (113 atoms): 2,911 to 3,854 s each on 16 vCPUs (AMD EPYC)."]}